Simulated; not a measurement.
{"formula": "KPdHfF7", "space_group": "Pnna", "property": "Bader charges", "method": {"name": "r²SCAN, with Bader's analysis of the density", "program": "our DFT code", "known_error": "In our tests on over 100 crystals, our DFT code's and VASP's mean charges of an element differed by 0.01 e in the median, and by about 0.3 e at most, in perchlorates, where our DFT code's match a calculation with all the electrons."}, "notes": ["A Bader charge is not an oxidation state: in a salt it's usually smaller, and in an alloy it also counts how the atoms share the space.", "Our own script averages the atoms' charges, and gives any maximum of the density on a bond between two like atoms of a non-metal or metalloid to those atoms.", "The values leave out spin–orbit coupling.", "The remaining notes are on the crystal's structure and ground state.", "r²SCAN can choose the wrong magnetic order, or give one to a crystal that really has none."], "caution": "The crystal's structure or ground state is in some doubt; see the notes after the results.", "structure": {"cell": {"a": 11.438, "b": 7.937, "c": 6.317}, "sites": [["K", "4c", 0.25, 0, 0.2277], ["Pd", "4d", 0.598, 0.25, 0.25], ["Hf", "4d", 0.9064, 0.25, 0.25], ["F", "4d", 0.0806, 0.25, 0.25], ["F", "8e", 0.0472, 0.6731, 0.0523], ["F", "8e", 0.1063, 0.5121, 0.639], ["F", "8e", 0.2455, 0.7035, 0.9343]], "relaxed_in": "r²SCAN", "starting_structure": "a calculated one from the Materials Project"}, "values": {"mean_charges_e": {"K": 0.92, "Pd": 1.37, "Hf": 2.91, "F": -0.74}, "mean_basin_volumes_Å3": {"K": 19.6, "Pd": 14.9, "Hf": 9.5, "F": 14.2}}, "ground_state": {"method": "r²SCAN", "program": "our DFT code", "energy_above_hull_meV_per_atom": 16, "magnetic_order": "antiferromagnetic"}, "notes_on_the_results": {"notes": ["The remaining notes are on the crystal's structure and ground state.", "Without a U, the gap in r²SCAN of a compound with moments on an open d shell can be several times too narrow."]}, "run_times": {"this_property": ["Our DFT code, r²SCAN single point with Bader charges (80 atoms, 36 k-points, spin-polarised): 5.0 min on 16 vCPUs (AMD EPYC)."]}}